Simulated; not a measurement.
{"formula": "PrCo2Al8", "space_group": "Pbam", "property": "plasma frequency and Fermi velocity", "method": {"name": "r²SCAN", "program": "Our DFT code and BoltzTraP2 26.3.1", "known_error": "In our tests on 28 metals, its plasma frequencies missed the measured ones by 13% in the median and were mostly too high, most of all in the magnets Fe and FeSn, at 1.7 and 2.6 times the measured."}, "notes": ["BoltzTraP2 interpolated the bands from 2576 irreducible k-points. The sums over the Fermi surface are at 300 K, without spin–orbit coupling. The plasma frequency is Drude's, unscreened. All electrons are taken to have one mean free path λ, which isn't calculated. Correlations that make electrons heavier are left out.", "The remaining notes are on the crystal's structure and ground state.", "Pr is calculated as trivalent, with its 4f electrons held in the core, so their moment and levels are left out. Its PAW file is pslibrary's, regenerated with an added f projector that was set by agreement with VASP."], "values": {"plasma_frequency_eV": 2.41, "rms_fermi_velocity_1e5_m_per_s": 3.08, "resistivity_times_mean_free_path_1e-16_ohm_m2": 29.2, "lowest_plasma_frequency_eV": 1.55, "highest_plasma_frequency_eV": 3.2, "resistivity_times_mean_free_path_along_best_axis_1e-16_ohm_m2": 19.5, "resistivity_times_mean_free_path_along_worst_axis_1e-16_ohm_m2": 53.5}, "structure": {"cell": {"a": 12.417, "b": 14.322, "c": 3.987}, "sites": [["Pr", "4g", 0.1592, 0.1817, 0], ["Co", "4g", 0.0346, 0.5944, 0], ["Co", "4g", 0.1515, 0.9036, 0], ["Al", "2a", 0, 0, 0], ["Al", "2d", 0, 0.5, 0.5], ["Al", "4g", 0.096, 0.7472, 0], ["Al", "4g", 0.1593, 0.4559, 0], ["Al", "4h", 0.0275, 0.8684, 0.5], ["Al", "4h", 0.0461, 0.3217, 0.5], ["Al", "4h", 0.1582, 0.6197, 0.5], ["Al", "4h", 0.169, 0.0074, 0.5], ["Al", "4h", 0.236, 0.8289, 0.5]], "relaxed_in": "r²SCAN", "starting_structure": "a calculated one from the Materials Project"}, "ground_state": {"method": "r²SCAN", "program": "our DFT code", "energy_above_hull_meV_per_atom": 0, "magnetic_order_without_4f_moments": "none"}, "notes_on_the_results": {"notes": ["The plasma frequency is 3.20 eV along c, 2.17 along b and 1.55 along a, with a root mean square of 2.41. On their own k-mesh, these sums have 0.38 states per eV and atom at the Fermi level.", "The resistivity times λ is 19.5 × 10⁻¹⁶ Ω m² along c, 30.8 along b and 53.5 along a, with a harmonic mean of 29.2."]}, "run_times": {"this_property": ["Our DFT code, r²SCAN single point with band energies, 16 runs (44 atoms, 84 k-points): from 28 s (bands at 30 k-points) to 2.3 min (bands at 320 k-points) on 16 vCPUs (AMD EPYC), summing to 28 min.", "BoltzTraP2, band interpolation and Boltzmann transport, 6 runs (44 atoms, 18 bands): from 2 s (30 irreducible k-points) to 35 s (2,576 irreducible k-points) on 4 vCPUs (AMD EPYC), summing to 52 s.", "Together these used 7.5 vCPU-hours."]}}